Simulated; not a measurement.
{"formula": "Ca2Ni3CuP4", "space_group": "P-4m2", "property": "relaxed structure and formation energy", "method": {"name": "r²SCAN", "program": "dft", "known_error": "On compounds other than oxides and halides in our tests, it missed measured formation enthalpies by 0.06 eV per atom and volumes by 1.6% on average. Its competing phases and elements may have used any of our builds. Put on one zero, their energies agreed within 0.13 meV per atom in nine of ten, but about one magnetic run in fifty ended in another state."}, "notes": ["A learned potential took the relaxation's first steps, and DFT finished it. No distortion of lower symmetry was looked for, except any that an order of spins or orbitals brings, so the crystal may be unstable against one.", "The hull is built from a list of measured and predicted phases of these elements, in the same method. Most of those were relaxed by a learned potential and then loosely by DFT, which in a few left the potential's cell as it was.", "In our tests the cohesive energies of 22 transition metals missed by 0.4 eV per atom on average, and a compound carries its elements' errors in proportion.", "The states at the Fermi level are averaged over about 0.1 eV.", "A label such as Ni1 counts that element's sites, in the structure's order.", "Our list of phases has no other structure of this formula, so none was compared."], "values": {"formation_energy_eV_per_atom": -0.831, "energy_above_hull_meV_per_atom": 33, "cohesive_energy_eV_per_atom": 4.39, "band_gap_eV": 0.0, "states_at_fermi_level_per_eV_per_atom": 0.34, "unenhanced_sommerfeld_coefficient_mJ_per_K2_per_mol_of_atoms": 0.79, "density_g_per_cm3": 5.04, "volume_Å3_per_atom": 14.61, "magnetic_order": "none", "dimensions_of_bonding": 3, "is_polar": false, "nearest_neighbours_Å": {"Ni–P": 2.26, "Cu–P": 2.36, "Ca–P": 3.0}, "neighbours": {"Ca": "8 P (4 at 3.00 and 4 at 3.03 Å) [1 more P at 3.64 Å]", "Ni1": "4 P at 2.36 Å and 4 Cu at 2.80 Å [NiP₄ tetrahedron, angles 107 to 114°]", "Ni2": "5 P (4 at 2.26 and 1 at 2.28 Å) [distorted NiP₅ square pyramid]", "Cu": "4 P at 2.36 Å and 4 Ni at 2.80 Å [CuP₄ tetrahedron, angles 107 to 114°]", "P1 and P2": "4 Ni at 2.26 Å and 4 Ca at 3.03 Å", "P3": "3 Ni (1 at 2.28 and 2 at 2.36 Å), 2 Cu at 2.36 Å and 4 Ca at 3.00 Å"}, "shortest_distances_of_other_pairs_Å": {"Ca–Ni": 3.05, "Ca–Cu": 3.08, "Ni–Ni": 3.54, "Ca–Ca": 3.96, "Cu–Cu": 3.96}, "lowest_mixture_of_other_formulas": [{"formula": "CaNi2P2", "space_group": "I4/mmm", "share_of_atoms": 0.688, "formation_energy_eV_per_atom": -0.927, "structure_is_from": "the Materials Project"}, {"formula": "CaCuP", "space_group": "P6_3/mmc", "share_of_atoms": 0.15, "formation_energy_eV_per_atom": -0.997, "structure_is_from": "the Materials Project"}, {"formula": "CaCu4P2", "space_group": "P4_2/mnm", "share_of_atoms": 0.087, "formation_energy_eV_per_atom": -0.514, "structure_is_from": "the Materials Project"}, {"formula": "NiP2", "space_group": "Pnnm", "share_of_atoms": 0.075, "formation_energy_eV_per_atom": -0.436, "structure_is_by_analogy": true}], "energy_above_that_mixture_meV_per_atom": 33}, "structure": {"cell": {"a": 3.963, "c": 9.303}, "sites": [["Ca", "2g", 0, 0.5, 0.2537], ["Ni", "1a", 0, 0, 0], ["Ni", "2g", 0, 0.5, 0.6165], ["Cu", "1b", 0.5, 0.5, 0], ["P", "1c", 0.5, 0.5, 0.5], ["P", "1d", 0, 0, 0.5], ["P", "2g", 0, 0.5, 0.862]], "relaxed_in": "r²SCAN", "before_relaxation": {"source": "a calculated one from the Alexandria database", "space_group": "P-4m2", "cell": {"a": 3.993, "c": 9.357}, "sites": [["Ca", "2g", 0, 0.5, 0.2534], ["Ni", "1a", 0, 0, 0], ["Ni", "2g", 0, 0.5, 0.6169], ["Cu", "1b", 0.5, 0.5, 0], ["P", "1c", 0.5, 0.5, 0.5], ["P", "1d", 0, 0, 0.5], ["P", "2g", 0, 0.5, 0.8615]]}}, "notes_on_the_results": {"notes": ["Through its 8 P, Ca shares faces with 4 Ca and 5 Ni, edges with 4 Ca, 2 Ni and 2 Cu, and corners with 4 Ca, 8 Ni and 4 Cu. Through its 4 P, Ni1 shares edges with 4 Ca and 4 Cu, and corners with 8 Ca and 8 Ni (Ni–P–Ni 114 to 123°). Through its 5 P, Ni2 shares faces with 5 Ca, edges with 4 Ni, and corners with 4 Ca, 6 Ni (Ni–P–Ni 123°) and 2 Cu. Through its 4 P, Cu shares edges with 4 Ca and 4 Ni, and corners with 8 Ca, 4 Ni and 4 Cu (Cu–P–Cu 114°).", "The formation energy is relative to fcc Ca, ferromagnetic fcc Ni, fcc Cu and black P (measured enthalpies usually start from red P or else from white P, which lies higher).", "No lower state came from starting with parallel or opposed spins."]}, "run_times": {"relaxation_and_ground_state": ["The learned potential PET-OMat, first guess at the structure, which DFT may not use (10 atoms): 13 s on 4 vCPUs (AMD EPYC).", "r²SCAN single point, 6 runs (10 atoms): from 13 s (64 k-points, spin-polarised) to 28 s (588 k-points) on 4 vCPUs (AMD EPYC), summing to 2.0 min.", "r²SCAN single point, 3 runs (20 atoms, 128 k-points, spin-polarised, light settings): 14 to 21 s each on 16 vCPUs (AMD EPYC), summing to 52 s.", "r²SCAN relaxation (10 atoms, 256 k-points, 6 steps): 30 s on 4 vCPUs (AMD EPYC).", "r²SCAN single point with band energies (10 atoms, 294 k-points, bands at 160 k-points): 17 s on 16 vCPUs (AMD EPYC).", "Together these used 29 vCPU-minutes."]}}